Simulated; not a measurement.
{"formula": "BaAg2Cl6", "space_group": "Immm", "property": "band gap", "method": {"name": "HSE06, without phonons or spin–orbit coupling", "program": "dft", "known_error": "In our tests HSE06 closed several narrow gaps, of up to 0.3 eV, and an optical one of 0.75 eV. A zero can also be false where the real crystal has a lower symmetry."}, "notes": ["The calculation keeps the crystal's symmetry, so it could miss a gap that needs orbitals or charges to order, or atoms to pair."], "caution": "The crystal's structure or ground state is in some doubt; see the notes after the results.", "structure": {"cell": {"a": 5.212, "b": 5.654, "c": 15.888}, "sites": [["Ag", "4i", 0, 0, 0.2536], ["Ba", "2b", 0, 0.5, 0.5], ["Cl", "4i", 0, 0, 0.1032], ["Cl", "4i", 0, 0, 0.4037], ["Cl", "4j", 0.5, 0, 0.2461]], "relaxed_in": "r²SCAN+rVV10", "starting_structure": "a calculated one from the Alexandria database"}, "values": {"band_gap_eV": 0.0}, "ground_state": {"method": "r²SCAN+rVV10", "program": "dft", "energy_above_hull_meV_per_atom": 22, "band_gap_eV": 0.0, "magnetic_order": "none"}, "notes_on_the_results": {"notes": ["The remaining notes are on the crystal's structure and ground state.", "By the formula's charges, there are holes on its Ag or its anions, which r²SCAN+rVV10 may spread too far. So the real crystal may have moments or a gap, as most other salts with such holes do in our calculations."]}, "run_times": {"this_property": ["HSE06 single point with band energies (9 atoms, 64 k-points, bands at 6 k-points): 15 s on 16 vCPUs (AMD EPYC).", "HSE06 single point (9 atoms, 64 k-points): 8 s on 16 vCPUs (Intel Xeon 6975P-C).", "Together these used 6.1 vCPU-minutes."]}}